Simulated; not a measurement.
{"formula": "MgAl2SiN4", "space_group": "I-42m", "property": "Bader charges", "method": {"name": "r²SCAN, with Bader's analysis of the density", "program": "our DFT code", "known_error": "In our tests on over 100 crystals, our DFT code's and VASP's mean charges of an element differed by 0.01 e in the median, and by about 0.3 e at most, in perchlorates, where our DFT code's match a calculation with all the electrons."}, "notes": ["A Bader charge is not an oxidation state: in a salt it's usually smaller, and in an alloy it also counts how the atoms share the space.", "Our own script averages the atoms' charges, and gives any maximum of the density on a bond between two like atoms of a non-metal or metalloid to those atoms.", "The remaining notes are on the crystal's structure and ground state.", "The gap in r²SCAN is typically 20 to 30% too narrow, by our tests."], "structure": {"cell": {"a": 4.466, "c": 8.417}, "sites": [["Mg", "2a", 0, 0, 0], ["Al", "4d", 0, 0.5, 0.25], ["Si", "2b", 0, 0, 0.5], ["N", "8i", 0.2211, 0.2211, 0.3737]], "relaxed_in": "r²SCAN", "starting_structure": "a calculated one from the Alexandria database"}, "values": {"mean_charges_e": {"Mg": 1.69, "Al": 2.48, "Si": 3.15, "N": -2.45}, "mean_basin_volumes_Å3": {"Mg": 5.0, "Al": 3.9, "Si": 3.3, "N": 17.0}}, "ground_state": {"method": "r²SCAN", "program": "our DFT code", "energy_above_hull_meV_per_atom": 43, "magnetic_order": "none"}, "run_times": {"this_property": ["Our DFT code, r²SCAN single point with Bader charges (8 atoms, 432 k-points): 7 s on 4 vCPUs (AMD EPYC)."]}}